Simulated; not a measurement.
{"formula": "Cr2O5", "space_group": "Pmmn", "property": "lattice thermal conductivity", "of": {"temperature_K": 600}, "method": {"name": "the phonons' Boltzmann equation with three-phonon, four-phonon and isotope scattering but none by spins, and wave-like tunnelling between branches, on forces from r²SCAN+U+rVV10", "program": "The DFT code, phono3py 4.13 and FourPhonon 1.3, with our own scripts for the force constants", "known_error": "In our test of r²SCAN+rVV10 near 300 K on 14 crystals of layers or chains, and none of molecules, it was typically a factor of 1.4 from the measured value, and mostly too high. None of those was a metal or a magnet, or held hydrogen."}, "notes": ["The conductivity is a mean over directions, for the perfect lattice as it is at 0 K, whether or not that survives to this temperature.", "The force constants were fitted to the forces in 100 randomly displaced supercells, with Born charges found by perturbation theory with PBEsol+U, on the crystal as relaxed in that, with a U of 2.8 eV on Cr.", "The forces are those of the antiferromagnetic state that was calculated, at 0 K. Heat that the spins carry is left out, and so is their scattering of phonons. That scattering would lower the lattice's part, above all where the spins are disordered. In our test at 300 K, MnF₂, MnO and MnTe, and NiO and Fe₂O₃ with a U, came out at 0.7 to 1.4 times their measured conductivities, but Cr₂O₃ at 3.4 times.", "The strongest bonds set the cubic forces' share, which says little of a loosely held atom.", "The carriers' medians are weighted by the heat that each mode carries, and that of the free path needn't be the product of the other two. These medians follow whichever modes still carry the heat, so more scattering can raise them.", "Branches are counted from the lowest at each wavevector.", "The phonons' mesh has 585 wavevectors, and a listed mode's share of the heat is that of all its equivalent wavevectors together. The modes nearest Γ also stand for the longer waves that the mesh misses, so their shares, and those of the lowest frequencies, depend on the mesh. The four-phonon rates are sampled at random, so the lifetime and share of a mode that is scattered mostly that way can be far off.", "Tunnelling between branches is in the conductivity, and is left out of the shares of the heat and of the medians.", "An element's sites are numbered in the order in which the structure lists them.", "The heat capacity and the diffusivity too are the vibrations' alone.", "Wavevectors q are in the reciprocal axes of the conventional cell.", "The remaining notes are on the crystal's structure and ground state.", "In our tests on oxides, the gap in r²SCAN with a U missed measured ones by 0.5 eV on average, and was about as often too wide as too narrow.", "r²SCAN+U+rVV10 can choose the wrong magnetic order, or give one to a crystal that really has none."], "caution": "Some of these results are doubtful; see the notes after them.", "structure": {"origin_choice": 2, "cell": {"a": 3.588, "b": 10.803, "c": 4.56}, "sites": [["Cr", "4e", 0.25, 0.0971, 0.1209], ["O", "2a", 0.25, 0.25, 0.9892], ["O", "4e", 0.25, 0.1013, 0.4597], ["O", "4e", 0.25, 0.5693, 0.9887]], "relaxed_in": "r²SCAN+U+rVV10 (U = 1 eV on Cr)", "starting_structure": "a calculated one from the Alexandria database"}, "values": {"conductivity_W_per_m_K": 2.9, "conductivity_by_axis_W_per_m_K": {"a": 3.9, "b": null, "c": null}, "isotopically_pure_conductivity_W_per_m_K": 2.9, "conductivity_in_100_nm_grains_W_per_m_K": 2.5, "frequency_below_which_heat_is_carried_in_100_nm_grains_cm-1": {"50%": 99, "90%": 593}, "percent_of_heat_by_the_lowest_three_branches_in_100_nm_grains": 38, "lattice_thermal_diffusivity_mm2_per_s": 1.0, "isochoric_heat_capacity_MJ_per_m3_K": 2.91, "heat_carriers": {"median_free_path_nm": 5.6, "median_speed_km_per_s": 3.0, "median_lifetime_ps": 2.0, "percent_of_heat_capacity_that_carries_half_the_heat": 1.5}, "frequency_below_which_heat_is_carried_cm-1": {"50%": 80, "90%": 558}, "percent_of_heat_by_frequency_cm-1": {"0 to 100": 58, "100 to 200": 14, "200 to 300": 4, "300 to 400": 11, "400 to 500": 1, "500 to 600": 3, "600 to 700": 4, "over 700": 4}, "percent_of_heat_by_branch": {"1": 10, "2": 17, "3": 18, "4": 11, "5": 5, "6": 3, "7 to 42": 35}, "modes_that_carry_the_most_heat": [{"branch": 3, "at": "q = (0, 1/5, 0)", "equivalent_wavevectors": 2, "frequency_cm-1": 45, "speed_km_per_s": 6.6, "lifetime_ps": 16, "percent_of_heat": 3.4}, {"branch": 2, "at": "q = (1/13, 0, 0)", "equivalent_wavevectors": 2, "frequency_cm-1": 30, "speed_km_per_s": 4.1, "lifetime_ps": 32, "percent_of_heat": 3.2}, {"branch": 4, "at": "q = (1/13, 1/5, 1/9)", "equivalent_wavevectors": 8, "frequency_cm-1": 78, "speed_km_per_s": 6.0, "lifetime_ps": 4.7, "percent_of_heat": 3.1}, {"branch": 3, "at": "q = (1/13, 0, 1/9)", "equivalent_wavevectors": 4, "frequency_cm-1": 59, "speed_km_per_s": 6.7, "lifetime_ps": 6.2, "percent_of_heat": 2.9}, {"branch": 2, "at": "q = (0, 1/5, 0)", "equivalent_wavevectors": 2, "frequency_cm-1": 25, "speed_km_per_s": 3.9, "lifetime_ps": 37, "percent_of_heat": 2.7}, {"branch": 3, "at": "q = (1/13, 0, 0)", "equivalent_wavevectors": 2, "frequency_cm-1": 54, "speed_km_per_s": 7.1, "lifetime_ps": 7.8, "percent_of_heat": 2.3}, {"branch": 2, "at": "q = (1/13, 1/5, 0)", "equivalent_wavevectors": 4, "frequency_cm-1": 35, "speed_km_per_s": 3.7, "lifetime_ps": 16, "percent_of_heat": 2.1}, {"branch": 4, "at": "q = (1/13, 1/5, 0)", "equivalent_wavevectors": 4, "frequency_cm-1": 75, "speed_km_per_s": 5.7, "lifetime_ps": 6.8, "percent_of_heat": 2.1}], "heat_capacity_weighted_anharmonic_linewidth_percent_of_frequency": 4.5, "that_linewidth_without_four_phonon_scattering_percent": 2.8, "cubic_forces_at_classical_thermal_displacements_percent_of_harmonic": 22, "four_phonon_percent_of_heat_carrying_phonons_scattering": 27, "tunnelling_percent_of_conductivity": 14}, "ground_state": {"method": "r²SCAN+U+rVV10", "program": "dft", "energy_above_hull_meV_per_atom": 111, "magnetic_order": "antiferromagnetic"}, "notes_on_the_results": {"notes": ["The lowest value by direction isn't settled, since much of it is tunnelling between modes, which this method overestimates across weakly bound layers or chains. So only the highest counts as a value.", "The conductivity would be 43% higher without four-phonon scattering, and unchanged in the relaxation-time approximation.", "Our own correction for the longest sound waves, which phono3py's mesh samples poorly, gives 10% of the conductivity.", "The grains' walls are taken to scatter every phonon. The conductivity in grains includes 0.41 W/(m K) of tunnelling, which was calculated again with the walls' scattering added to the modes' widths.", "Tunnelling isn't calculated again for the mean values without four-phonon scattering and with one isotope of each element, but is held at 0.41 W/(m K).", "By the fitted force constants, the lowest optical mode at Γ is 68 cm⁻¹, moving the atoms mostly along c, with 52% of its kinetic energy on Cr and 48% on O (27% on O3 and 20% on O2); and the lowest mode of the waves that double the cell, at q = (0, 1/2, 0), is 43 cm⁻¹, moving the atoms mostly along c, with 55% of its kinetic energy on Cr and 45% on O (20% on O3 and 19% on O2). A mode can be low because its atoms are heavy, so these shares needn't show which atom is held most loosely.", "At 600 K its phonons are strongly damped. Heat then also shifts their frequencies, which is left out, and can change the value by a third or more.", "A separate calculation of its harmonic spectrum, by frozen waves, found no imaginary mode at its own wavevectors.", "The remaining notes are on the crystal's structure and ground state.", "Only estimates put some other structures of this formula higher, so one may still be lower. They rest on stored DFT results in the DFT code's r²SCAN+U, shifted by a fit to the scale of the DFT code's r²SCAN+U+rVV10. Only the shift depends on structures that a learned potential relaxed."]}, "run_times": {"this_property": ["Drawing of randomly displaced supercells: 2 s on 4 vCPUs (Intel Xeon).", "r²SCAN+U+rVV10 single point, 104 runs (spin-polarised): from 15 s (42 atoms, 12 k-points) to 2.0 min (70 atoms, 18 k-points) on 16 vCPUs (Intel Xeon), summing to 78 min.", "PBEsol+U single point, 4 runs (14 atoms, spin-polarised): from 8 s (30 k-points, light settings) to 15 s (60 k-points) on 4 vCPUs (Intel Xeon), summing to 43 s.", "PBEsol+U search for the lowest filling of the orbitals, 2 runs (14 atoms, 18 k-points, spin-polarised, light settings): 9 to 10 s each on 4 vCPUs (Intel Xeon).", "PBEsol+U relaxation, 3 runs (14 atoms, spin-polarised): from 8 s (60 k-points, 2 steps) to 17 s (60 k-points, 10 steps) on 16 vCPUs (Intel Xeon), summing to 37 s.", "PBEsol+U single point with band energies, 3 runs (14 atoms, 210 k-points, spin-polarised): from 16 s (bands at 38 k-points) to 24 s (bands at 24 k-points) on 16 vCPUs (Intel Xeon), summing to 58 s.", "PBEsol+U DFPT permittivity and Born charges with their ground state (14 atoms, 72 k-points, further k-points of its own for the field's response, spin-polarised): 61 s on 16 vCPUs (Intel Xeon).", "phono3py and FourPhonon, phonon Boltzmann transport with three-phonon scattering and randomly sampled four-phonon processes, after a fit of force constants to given forces (14 atoms, 585 three-phonon q-points): 3.8 min on 16 vCPUs (AMD EPYC).", "Together these used 23 vCPU-hours."]}}